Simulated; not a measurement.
{"material": "Ni(111) on CaMoO₄(001) (scheelite structure)", "family": "metal films on oxides and halides", "design": {"metal": "Ni(111)", "substrate": "CaMoO4(001)"}, "interface": "Ni(111) on CaMoO₄(001) (scheelite structure)", "metal_structure": "fcc", "model": "A clean film on a clean face, at 0 K. It is strained to a common cell with at least six of its atoms to a layer, and never to a smaller one or a multiple of that, even where the two lattices match, so it usually meets the face at many different sites. The work of adhesion is the work to part them, or twice the metal's surface energy if that is less. The contact angle follows from it by the Young–Dupré equation.", "method": "r²SCAN+rVV10 with PAW at 450 eV, in the DFT code. The learned potential PET-MAD searched for the face's reconstruction and the film's placing, and DFT relaxed the lowest that it found, with the ceramic's lower half held and the film's outer layers rigid. There is no dipole correction. Each material's crystal and surface energy, and an insulator's band edges, were calculated once beforehand, and aren't among this design's timed runs.", "check_against_measurements": {"summary": "The work of adhesion was compared with published wetting, mostly read at second hand (Harding 1970, Ogino 1973, Li 1992, Gladkikh 2015, and others). Nearly all is of liquid drops, whose works were divided by 0.78, the median ratio of the liquids' measured tensions to the calculated surface energies. On 46 pairs, changes were 0.73 J/m² off, against 0.84 for predicting none, but changes of substrate alone were no better than predicting none, and Fe, Co and Ni on silica came out about 1 J/m² too low. So the least change is supported only for a change of metal. A single contact angle, fitted to all pairs, does better, at 0.60. Pairs that reacted in the laboratory were left out, though some are allowed here, such as Ti on MgO. The angle was not scored, and the height and the barrier are unchecked. Three pairs that were found later, on Y₂O₃ and BaTiO₃, were missed by 0.4 to 0.6 J/m², and leave those figures nearly as they are. Only 16 of the listed crystals were compared, so the rest are unchecked, as are films of Sb, Bi and compounds.", "properties": {"work of adhesion": {"bar": "missed, with an error in a change of 0.73 J/m² where at most 0.45 was allowed, and 73% of signs right where 80% were needed", "least_change_taken_as_resolved": "0.8 J/m²"}}, "failed": {"a work of adhesion's change between two substrates": "an error in a change of 0.68 J/m², against a bar of 0.45 and 0.60 for predicting no change"}}, "warnings": ["A barrier below about 1 eV may be no barrier at all, since r²SCAN's Fermi level stops near its own conduction edge, which lies up to 0.8 eV below HSE06's.", "The pair was screened for reactions by a potential with no spin, which can miss this metal's.", "There is no Hubbard U, and no spin unless the metal is a magnet, so electrons that pass to the oxide's cations are poorly described."], "work_of_adhesion_J_per_m2": 0.92, "work_to_part_J_per_m2": 0.92, "work_to_part_before_sides_relax_J_per_m2": 1.52, "work_to_part_by_PET_MAD_J_per_m2": 0.78, "given_back_as_sides_relax_J_per_m2": {"film": 0.07, "ceramic": 0.53}, "contact_angle_degrees": 129, "metal_surface_energy_J_per_m2": 2.47, "ceramic_surface_energy_mean_of_both_faces_J_per_m2": 0.72, "first_layer_above_highest_ceramic_atom_angstrom": 1.53, "first_layer_to_nearest_ceramic_atom": {"Ni–O": {"least_angstrom": 1.89, "mean_angstrom": 2.26, "film_atoms": 15, "film_atoms_near_the_least": 11, "near_means_within_angstrom": 0.35}, "Ni–Ca": {"least_angstrom": 2.94, "mean_angstrom": 3.48, "film_atoms": 15, "film_atoms_near_the_least": 5, "near_means_within_angstrom": 0.35}, "Ni–Mo": {"least_angstrom": 2.53, "mean_angstrom": 3.25, "film_atoms": 15, "film_atoms_near_the_least": 4, "near_means_within_angstrom": 0.35}}, "in_the_top_angstrom_of_a_cell_of_the_bare_face": "2 O and 1 Mo", "area_angstrom2": 81.2, "film_principal_strains": [0.0397, 0.0005], "angle_as_laid_between_film_shortest_in_plane_bond_and_face_shortest_repeat_degrees": 15.9, "k_mesh": [4, 3, 1], "electron_barrier_with_HSE06_edges_eV": 0.68, "ceramic_HSE06_gap_on_its_mesh_eV": 4.86, "barrier_range_over_the_middle_atoms_eV": 0.35, "barrier_definition": "The bulk's HSE06 conduction edge, lined up on the electrostatic potential at the slab's middle atoms, less the slab's r²SCAN+rVV10 Fermi level. The range is the span of those atoms' line-ups. That span is between single sites of a thin, relaxed slab, and isn't the mean's error. In 173 test designs the innermost atoms alone moved the mean by at most about 0.25 eV.", "bulk_HSE06_and_r2SCAN_edges_seconds_on_16_CPUs": 61, "crystals": ["CaMoO₄ is indexed in I41/a, with a = 5.202 Å, c = 11.306 Å, as DFT relaxed it. It started from the Crystallography Open Database's entry 1570754, which PET-MAD relaxed first."], "structure_relaxed_by_PET_MAD": {"cell_angstrom": [[5.202, 5.202, 0.0], [-10.404, 5.202, 0.0], [0.0, 0.0, 29.095]], "elements": ["O", "O", "O", "O", "O", "O", "Ca", "Ca", "Ca", "Mo", "Mo", "Mo", "O", "O", "O", "O", "O", "O", "O", "O", "O", "O", "O", "O", "Ca", "Ca", "Ca", "Mo", "Mo", "Mo", "O", "O", "O", "O", "O", "O", "O", "O", "O", "O", "O", "O", "Ca", "Ca", "Ca", "Mo", "Mo", "Mo", "O", "O", "O", "O", "O", "O", "O", "O", "O", "O", "O", "O", "Ca", "Ca", "Ca", "Mo", "Mo", "Mo", "O", "O", "O", "O", "O", "O", "Ni", "Ni", "Ni", "Ni", "Ni", "Ni", "Ni", "Ni", "Ni", "Ni", "Ni", "Ni", "Ni", "Ni", "Ni", "Ni", "Ni", "Ni", "Ni", "Ni", "Ni", "Ni", "Ni", "Ni", "Ni", "Ni", "Ni", "Ni", "Ni", "Ni", "Ni", "Ni", "Ni", "Ni", "Ni", "Ni", "Ni", "Ni", "Ni", "Ni", "Ni", "Ni", "Ni", "Ni", "Ni", "Ni", "Ni", "Ni", "Ni", "Ni", "Ni", "Ni", "Ni", "Ni", "Ni", "Ni", "Ni", "Ni", "Ni", "Ni"], "positions_angstrom": [[-4.335, 8.962, 5.501], [0.867, 3.76, 5.501], [-4.335, 3.76, 5.501], [-0.864, 6.645, 5.5], [-6.066, 6.645, 5.5], [-0.864, 1.443, 5.5], [-2.6, 5.202, 6.517], [-7.802, 5.202, 6.517], [2.602, 5.202, 6.517], [-5.2, 7.803, 6.484], [0.002, 2.601, 6.484], [-5.2, 2.601, 6.484], [-6.492, 3.489, 7.385], [-6.492, 8.691, 7.385], [-1.29, 3.489, 7.385], [-3.909, 6.914, 7.385], [1.293, 1.712, 7.385], [1.293, 6.914, 7.385], [-3.95, 9.563, 8.304], [1.252, 4.361, 8.304], [-3.95, 4.361, 8.304], [-1.25, 6.042, 8.304], [-6.452, 6.042, 8.304], [-1.25, 0.84, 8.304], [-2.6, 7.803, 9.239], [-7.802, 7.803, 9.239], [-2.6, 2.601, 9.239], [-5.201, 5.202, 9.254], [-5.201, 10.404, 9.254], [0.001, 5.202, 9.254], [-5.996, 3.94, 10.218], [-5.996, 9.142, 10.218], [-0.794, 3.94, 10.218], [-4.408, 6.464, 10.218], [0.794, 1.262, 10.218], [0.794, 6.464, 10.218], [-1.802, 6.518, 11.196], [-7.003, 6.484, 11.181], [-1.802, 1.306, 11.199], [-3.401, 9.096, 11.192], [1.798, 3.914, 11.17], [-3.408, 3.915, 11.177], [-5.203, 7.792, 12.091], [0.003, 2.605, 12.09], [-0.002, 7.816, 12.099], [-2.599, 5.207, 12.085], [-7.807, 5.194, 12.094], [2.59, 5.206, 12.088], [-6.56, 4.403, 13.09], [3.852, 4.42, 13.062], [-1.326, 4.423, 13.037], [-3.85, 5.978, 13.09], [-9.092, 5.966, 13.05], [1.327, 5.99, 13.064], [-3.877, 8.554, 14.362], [1.296, 3.366, 14.157], [-3.966, 3.321, 14.217], [-1.364, 7.05, 14.374], [-6.513, 7.034, 14.112], [-1.413, 1.804, 14.372], [-5.208, 5.217, 14.841], [-5.259, 10.379, 14.87], [0.031, 5.222, 14.843], [-2.604, 7.832, 15.364], [-7.822, 7.749, 15.081], [-2.666, 2.696, 15.257], [-3.64, 6.448, 16.204], [-8.683, 6.308, 15.788], [1.587, 6.497, 16.232], [-6.834, 4.064, 16.151], [3.427, 3.964, 15.941], [-1.801, 4.217, 15.766], [-3.288, 2.62, 17.659], [-1.518, 4.3, 17.607], [-4.01, 5.014, 17.71], [-6.429, 5.774, 17.745], [-8.868, 6.432, 17.632], [-0.838, 1.907, 17.756], [0.159, 6.076, 17.688], [-2.266, 6.726, 17.66], [-4.68, 7.433, 17.612], [-7.103, 8.194, 17.555], [0.855, 3.641, 17.762], [-5.743, 3.308, 17.623], [-8.156, 3.994, 17.637], [-5.345, 9.901, 17.797], [2.622, 5.386, 17.615], [-2.286, 1.588, 19.649], [-0.562, 3.349, 19.66], [-2.976, 4.007, 19.621], [-5.406, 4.716, 19.65], [-7.839, 5.413, 19.657], [-10.232, 6.112, 19.668], [1.19, 5.076, 19.652], [-1.23, 5.752, 19.602], [-3.678, 6.446, 19.669], [-6.103, 7.186, 19.596], [-8.499, 7.827, 19.629], [-4.738, 2.324, 19.624], [-1.931, 8.166, 19.642], [-4.323, 8.856, 19.624], [-6.82, 9.593, 19.633], [-1.269, 0.583, 21.593], [0.465, 2.317, 21.593], [-1.962, 3.011, 21.593], [-4.39, 3.704, 21.593], [-6.817, 4.398, 21.593], [-9.245, 5.092, 21.593], [2.199, 4.051, 21.593], [-0.228, 4.745, 21.593], [-2.656, 5.438, 21.593], [-5.083, 6.132, 21.593], [-7.511, 6.826, 21.593], [1.506, 6.479, 21.593], [-0.922, 7.172, 21.593], [-3.349, 7.866, 21.593], [-5.777, 8.56, 21.593], [-3.349, 2.664, 23.595], [-1.615, 4.398, 23.595], [-4.043, 5.092, 23.595], [-6.471, 5.785, 23.595], [-8.898, 6.479, 23.595], [-0.922, 1.97, 23.595], [0.119, 6.132, 23.595], [-2.309, 6.826, 23.595], [-4.737, 7.519, 23.595], [-7.164, 8.213, 23.595], [0.812, 3.704, 23.595], [-5.777, 3.358, 23.595], [-8.205, 4.051, 23.595], [-5.43, 9.947, 23.595], [2.546, 5.438, 23.595]]}, "structure_relaxed_by_DFT": {"cell_angstrom": [[5.202, 5.202, 0.0], [-10.404, 5.202, 0.0], [0.0, 0.0, 29.095]], "elements": ["O", "O", "O", "O", "O", "O", "Ca", "Ca", "Ca", "Mo", "Mo", "Mo", "O", "O", "O", "O", "O", "O", "O", "O", "O", "O", "O", "O", "Ca", "Ca", "Ca", "Mo", "Mo", "Mo", "O", "O", "O", "O", "O", "O", "O", "O", "O", "O", "O", "O", "Ca", "Ca", "Ca", "Mo", "Mo", "Mo", "O", "O", "O", "O", "O", "O", "O", "O", "O", "O", "O", "O", "Ca", "Ca", "Ca", "Mo", "Mo", "Mo", "O", "O", "O", "O", "O", "O", "Ni", "Ni", "Ni", "Ni", "Ni", "Ni", "Ni", "Ni", "Ni", "Ni", "Ni", "Ni", "Ni", "Ni", "Ni", "Ni", "Ni", "Ni", "Ni", "Ni", "Ni", "Ni", "Ni", "Ni", "Ni", "Ni", "Ni", "Ni", "Ni", "Ni", "Ni", "Ni", "Ni", "Ni", "Ni", "Ni", "Ni", "Ni", "Ni", "Ni", "Ni", "Ni", "Ni", "Ni", "Ni", "Ni", "Ni", "Ni", "Ni", "Ni", "Ni", "Ni", "Ni", "Ni", "Ni", "Ni", "Ni", "Ni", "Ni", "Ni"], "positions_angstrom": [[-4.335, 8.962, 5.501], [0.867, 3.76, 5.501], [-4.335, 3.76, 5.501], [-0.864, 6.645, 5.5], [-6.066, 6.645, 5.5], [-0.864, 1.443, 5.5], [-2.6, 5.202, 6.517], [-7.802, 5.202, 6.517], [2.602, 5.202, 6.517], [-5.2, 7.803, 6.484], [0.002, 2.601, 6.484], [-5.2, 2.601, 6.484], [-6.492, 3.489, 7.385], [-6.492, 8.691, 7.385], [-1.29, 3.489, 7.385], [-3.909, 6.914, 7.385], [1.293, 1.712, 7.385], [1.293, 6.914, 7.385], [-3.95, 9.563, 8.304], [1.252, 4.361, 8.304], [-3.95, 4.361, 8.304], [-1.25, 6.042, 8.304], [-6.452, 6.042, 8.304], [-1.25, 0.84, 8.304], [-2.6, 7.803, 9.239], [-7.802, 7.803, 9.239], [-2.6, 2.601, 9.239], [-5.201, 5.202, 9.254], [-5.201, 10.404, 9.254], [0.001, 5.202, 9.254], [-5.996, 3.94, 10.218], [-5.996, 9.142, 10.218], [-0.794, 3.94, 10.218], [-4.408, 6.464, 10.218], [0.794, 1.262, 10.218], [0.794, 6.464, 10.218], [-1.801, 6.512, 11.143], [-6.996, 6.481, 11.138], [-1.804, 1.289, 11.152], [-3.404, 9.11, 11.143], [1.785, 3.92, 11.132], [-3.417, 3.916, 11.135], [-5.197, 7.804, 12.141], [-0.017, 2.598, 12.149], [-0.011, 7.811, 12.152], [-2.608, 5.21, 12.05], [-7.806, 5.198, 12.068], [2.582, 5.203, 12.068], [-6.569, 4.393, 13.055], [3.843, 4.412, 13.031], [-1.338, 4.433, 12.998], [-3.854, 5.985, 13.049], [-9.095, 5.962, 13.013], [1.323, 5.995, 13.035], [-3.898, 8.572, 14.27], [1.27, 3.368, 14.076], [-3.978, 3.344, 14.164], [-1.348, 7.037, 14.272], [-6.507, 7.003, 14.035], [-1.379, 1.807, 14.239], [-5.205, 5.221, 14.826], [-5.268, 10.387, 14.865], [0.032, 5.218, 14.833], [-2.603, 7.835, 15.247], [-7.832, 7.74, 14.984], [-2.646, 2.675, 15.155], [-3.592, 6.448, 16.078], [-8.686, 6.316, 15.711], [1.628, 6.478, 16.102], [-6.844, 4.046, 16.042], [3.404, 3.945, 15.83], [-1.776, 4.17, 15.697], [-3.295, 2.633, 17.603], [-1.523, 4.319, 17.571], [-4.009, 5.028, 17.678], [-6.411, 5.798, 17.707], [-8.849, 6.44, 17.586], [-0.824, 1.916, 17.714], [0.16, 6.08, 17.659], [-2.259, 6.716, 17.623], [-4.653, 7.445, 17.586], [-7.081, 8.213, 17.505], [0.862, 3.645, 17.716], [-5.746, 3.311, 17.59], [-8.155, 4.003, 17.608], [-5.332, 9.91, 17.769], [2.646, 5.407, 17.581], [-2.29, 1.593, 19.614], [-0.55, 3.346, 19.627], [-2.973, 4.001, 19.588], [-5.4, 4.708, 19.613], [-7.831, 5.418, 19.628], [-10.24, 6.112, 19.637], [1.196, 5.074, 19.625], [-1.224, 5.757, 19.578], [-3.668, 6.448, 19.643], [-6.103, 7.173, 19.565], [-8.502, 7.84, 19.598], [-4.727, 2.316, 19.595], [-1.928, 8.165, 19.61], [-4.32, 8.864, 19.605], [-6.813, 9.598, 19.606], [-1.262, 0.58, 21.585], [0.472, 2.314, 21.585], [-1.955, 3.007, 21.585], [-4.383, 3.701, 21.585], [-6.811, 4.394, 21.585], [-9.238, 5.088, 21.585], [2.206, 4.048, 21.585], [-0.221, 4.741, 21.585], [-2.649, 5.435, 21.585], [-5.077, 6.128, 21.585], [-7.504, 6.822, 21.585], [1.513, 6.475, 21.585], [-0.915, 7.169, 21.585], [-3.343, 7.862, 21.585], [-5.77, 8.556, 21.585], [-3.343, 2.661, 23.586], [-1.609, 4.395, 23.586], [-4.036, 5.088, 23.586], [-6.464, 5.782, 23.586], [-8.891, 6.475, 23.586], [-0.915, 1.967, 23.586], [0.125, 6.129, 23.586], [-2.302, 6.822, 23.586], [-4.73, 7.516, 23.586], [-7.157, 8.209, 23.586], [0.819, 3.701, 23.586], [-5.77, 3.354, 23.586], [-8.198, 4.048, 23.586], [-5.423, 9.943, 23.586], [2.553, 5.435, 23.586]]}, "notes_on_the_results": {"warnings": ["The ceramic's top, from which the height is taken, is at its highest O, and 0.26 Å above the bare face's. Of the atoms in its outer 1 Å, 3 of 6 O have risen by 0.20 to 0.26 Å, 3 of 3 Mo have risen by 0.13 to 0.40 Å and 2 of 6 O have sunk by 0.13 to 0.14 Å. The rest have kept their heights within 0.1 Å."]}, "run_times": ["search of a film's placings with PET-MAD (132 atoms): 231 s on 16 vCPUs (AMD EPYC).", "r²SCAN+rVV10 relaxation of a slab (132 atoms): 482 s on 60 vCPUs (Intel Xeon).", "r²SCAN+rVV10 relaxation of a slab, 4 runs (60 to 72 atoms): 68 to 793 s each on 16 vCPUs (AMD EPYC, Intel Xeon).", "r²SCAN+rVV10 levels of a slab (132 atoms): 253 s on 60 vCPUs (Intel Xeon)."]}